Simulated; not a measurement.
{"material": "Mo(110) on ZrO₂-ended BaZrO₃(001) (cubic perovskite structure)", "family": "metal films on oxides and halides", "design": {"metal": "Mo(110)", "substrate": "BaZrO3(001):ZrO2"}, "interface": "Mo(110) on ZrO₂-ended BaZrO₃(001) (cubic perovskite structure)", "metal_structure": "bcc", "model": "A clean film on a clean face, at 0 K. It is strained to a common cell with at least six of its atoms to a layer, and never to a smaller one or a multiple of that, even where the two lattices match, so it usually meets the face at many different sites. The work of adhesion is the work to part them, or twice the metal's surface energy if that is less. The contact angle follows from it by the Young–Dupré equation.", "method": "r²SCAN+rVV10 with PAW at 450 eV, in the DFT code. The learned potential PET-MAD searched for the face's reconstruction and the film's placing, and DFT relaxed the lowest that it found, with the ceramic's lower half held and the film's outer layers rigid. There is no dipole correction. Each material's crystal and surface energy, and an insulator's band edges, were calculated once beforehand, and aren't among this design's timed runs.", "check_against_measurements": {"summary": "The work of adhesion was compared with published wetting, mostly read at second hand (Harding 1970, Ogino 1973, Li 1992, Gladkikh 2015, and others). Nearly all is of liquid drops, whose works were divided by 0.78, the median ratio of the liquids' measured tensions to the calculated surface energies. On 46 pairs, changes were 0.73 J/m² off, against 0.84 for predicting none, but changes of substrate alone were no better than predicting none, and Fe, Co and Ni on silica came out about 1 J/m² too low. So the least change is supported only for a change of metal. A single contact angle, fitted to all pairs, does better, at 0.60. Pairs that reacted in the laboratory were left out, though some are allowed here, such as Ti on MgO. The angle was not scored, and the height and the barrier are unchecked. Three pairs that were found later, on Y₂O₃ and BaTiO₃, were missed by 0.4 to 0.6 J/m², and leave those figures nearly as they are. Only 16 of the listed crystals were compared, so the rest are unchecked, as are films of Sb, Bi and compounds.", "properties": {"work of adhesion": {"bar": "missed, with an error in a change of 0.73 J/m² where at most 0.45 was allowed, and 73% of signs right where 80% were needed", "least_change_taken_as_resolved": "0.8 J/m²"}}, "failed": {"a work of adhesion's change between two substrates": "an error in a change of 0.68 J/m², against a bar of 0.45 and 0.60 for predicting no change"}}, "work_of_adhesion_J_per_m2": 1.63, "work_to_part_J_per_m2": 1.63, "work_to_part_before_sides_relax_J_per_m2": 2.67, "work_to_part_by_PET_MAD_J_per_m2": 1.17, "given_back_as_sides_relax_J_per_m2": {"film": 0.37, "ceramic": 0.67}, "contact_angle_degrees": 121, "metal_surface_energy_J_per_m2": 3.37, "ceramic_surface_energy_mean_of_both_faces_J_per_m2": 1.36, "first_layer_above_highest_ceramic_atom_angstrom": 1.79, "first_layer_to_nearest_ceramic_atom": {"Mo–Ba": {"least_angstrom": 4.44, "mean_angstrom": 4.79, "film_atoms": 15, "film_atoms_near_the_least": 8, "near_means_within_angstrom": 0.35}, "Mo–O": {"least_angstrom": 2.19, "mean_angstrom": 2.47, "film_atoms": 15, "film_atoms_near_the_least": 12, "near_means_within_angstrom": 0.35}, "Mo–Zr": {"least_angstrom": 2.67, "mean_angstrom": 2.98, "film_atoms": 15, "film_atoms_near_the_least": 11, "near_means_within_angstrom": 0.35}}, "in_the_top_angstrom_of_a_cell_of_the_bare_face": "2 O and 1 Zr", "area_angstrom2": 105.5, "film_principal_strains": [0.0333, -0.0258], "angle_as_laid_between_film_shortest_in_plane_bond_and_face_shortest_repeat_degrees": 18.4, "k_mesh": [3, 2, 1], "electron_barrier_with_HSE06_edges_eV": 1.06, "ceramic_HSE06_gap_on_its_mesh_eV": 4.71, "barrier_range_over_the_middle_atoms_eV": 0.51, "barrier_definition": "The bulk's HSE06 conduction edge, lined up on the electrostatic potential at the slab's middle atoms, less the slab's r²SCAN+rVV10 Fermi level. The range is the span of those atoms' line-ups. That span is between single sites of a thin, relaxed slab, and isn't the mean's error. In 173 test designs the innermost atoms alone moved the mean by at most about 0.25 eV.", "bulk_HSE06_and_r2SCAN_edges_seconds_on_16_CPUs": 10, "structure_relaxed_by_PET_MAD": {"cell_angstrom": [[-8.387, 0.0, 0.0], [-4.193, -12.58, 0.0], [0.0, 0.0, 26.361]], "elements": ["Ba", "Ba", "Ba", "Ba", "Ba", "Ba", "O", "O", "O", "O", "O", "O", "Zr", "Zr", "Zr", "Zr", "Zr", "Zr", "O", "O", "O", "O", "O", "O", "O", "O", "O", "O", "O", "O", "Ba", "Ba", "Ba", "Ba", "Ba", "Ba", "O", "O", "O", "O", "O", "O", "Zr", "Zr", "Zr", "Zr", "Zr", "Zr", "O", "O", "O", "O", "O", "O", "O", "O", "O", "O", "O", "O", "Mo", "Mo", "Mo", "Mo", "Mo", "Mo", "Mo", "Mo", "Mo", "Mo", "Mo", "Mo", "Mo", "Mo", "Mo", "Mo", "Mo", "Mo", "Mo", "Mo", "Mo", "Mo", "Mo", "Mo", "Mo", "Mo", "Mo", "Mo", "Mo", "Mo", "Mo", "Mo", "Mo", "Mo", "Mo", "Mo", "Mo", "Mo", "Mo", "Mo", "Mo", "Mo", "Mo", "Mo", "Mo", "Mo", "Mo", "Mo", "Mo", "Mo", "Mo", "Mo", "Mo", "Mo", "Mo", "Mo", "Mo", "Mo", "Mo", "Mo"], "positions_angstrom": [[-8.388, -8.39, 5.616], [-8.388, -4.197, 5.616], [-4.195, -8.39, 5.616], [-4.195, -4.197, 5.616], [-4.195, -0.003, 5.616], [-0.001, -0.003, 5.616], [-6.288, -6.286, 5.5], [-6.288, -2.093, 5.5], [-10.482, -6.286, 5.5], [-2.095, -2.093, 5.5], [-6.288, -10.48, 5.5], [-10.482, -10.48, 5.5], [-6.29, -6.29, 7.541], [-6.29, -2.097, 7.541], [-2.097, -6.29, 7.541], [-2.097, -2.097, 7.541], [-6.29, -10.483, 7.541], [-10.483, -10.483, 7.541], [-8.387, -6.29, 7.541], [-8.387, -2.097, 7.541], [-4.193, -6.29, 7.541], [-4.193, -2.097, 7.541], [-8.387, -10.483, 7.541], [-4.193, -10.483, 7.541], [-6.29, -8.387, 7.541], [-6.29, -4.193, 7.541], [-10.483, -8.387, 7.541], [-2.097, -4.193, 7.541], [-2.097, 0.0, 7.541], [-6.29, 0.0, 7.541], [-8.419, -8.369, 9.694], [-8.362, -4.275, 9.652], [-4.171, -8.376, 9.667], [-4.254, -4.196, 9.634], [-4.235, 0.002, 9.679], [-0.003, -0.01, 9.716], [-6.291, -6.292, 9.695], [-6.068, -2.063, 9.775], [-2.063, -6.434, 9.702], [-2.228, -1.799, 9.729], [-6.271, -10.609, 9.764], [-10.498, -10.438, 9.709], [-6.255, -6.346, 11.768], [-6.376, -2.089, 11.877], [-10.457, -6.222, 11.795], [-2.018, -2.238, 11.722], [-6.336, -10.468, 11.83], [-10.516, -10.392, 11.777], [-8.319, -6.017, 11.871], [-8.345, -2.296, 11.374], [-4.192, -6.684, 11.824], [-4.044, -1.801, 12.272], [-8.447, -10.8, 11.871], [-4.188, -10.038, 11.868], [-6.653, -8.452, 11.843], [-5.896, -4.216, 11.905], [-10.13, -8.286, 11.887], [-2.211, -4.172, 11.236], [-1.689, 0.017, 12.452], [-6.693, 0.072, 11.909], [-8.261, -13.036, 14.131], [-10.619, -14.662, 14.576], [-12.911, -16.265, 14.289], [-6.83, -8.573, 14.131], [-8.876, -10.483, 14.138], [-11.238, -12.247, 14.1], [-13.564, -13.782, 14.281], [-7.648, -15.504, 14.241], [-9.841, -17.058, 14.083], [-7.976, -6.207, 14.106], [-10.0, -8.113, 14.118], [-12.274, -9.69, 14.095], [-5.916, -11.341, 14.395], [-10.943, -5.34, 14.454], [-4.562, -7.006, 14.093], [-6.788, -13.399, 16.369], [-8.981, -15.077, 16.46], [-11.302, -16.8, 16.402], [-5.347, -9.138, 16.343], [-7.566, -10.833, 16.374], [-9.788, -12.488, 16.352], [-12.105, -14.192, 16.5], [-14.313, -15.867, 16.421], [-4.025, -5.006, 16.435], [-6.213, -6.644, 16.337], [-8.436, -8.345, 16.344], [-10.669, -10.052, 16.331], [-12.865, -11.684, 16.423], [-9.31, -5.883, 16.401], [-11.535, -7.568, 16.351], [-8.309, -12.961, 18.638], [-10.545, -14.638, 18.638], [-12.782, -16.316, 18.638], [-6.911, -8.768, 18.638], [-9.148, -10.445, 18.638], [-11.384, -12.123, 18.638], [-13.62, -13.8, 18.638], [-7.47, -15.477, 18.638], [-9.707, -17.154, 18.638], [-7.75, -6.252, 18.638], [-9.986, -7.929, 18.638], [-12.223, -9.607, 18.638], [-6.073, -11.284, 18.638], [-10.825, -5.413, 18.638], [-4.675, -7.091, 18.638], [-6.772, -13.381, 20.861], [-9.008, -15.058, 20.861], [-11.244, -16.735, 20.861], [-5.374, -9.187, 20.861], [-7.61, -10.865, 20.861], [-9.847, -12.542, 20.861], [-12.083, -14.219, 20.861], [-14.319, -15.897, 20.861], [-3.976, -4.994, 20.861], [-6.212, -6.671, 20.861], [-8.449, -8.349, 20.861], [-10.685, -10.026, 20.861], [-12.922, -11.703, 20.861], [-9.288, -5.833, 20.861], [-11.524, -7.51, 20.861]]}, "structure_relaxed_by_DFT": {"cell_angstrom": [[-8.387, 0.0, 0.0], [-4.193, -12.58, 0.0], [0.0, 0.0, 26.361]], "elements": ["Ba", "Ba", "Ba", "Ba", "Ba", "Ba", "O", "O", "O", "O", "O", "O", "Zr", "Zr", "Zr", "Zr", "Zr", "Zr", "O", "O", "O", "O", "O", "O", "O", "O", "O", "O", "O", "O", "Ba", "Ba", "Ba", "Ba", "Ba", "Ba", "O", "O", "O", "O", "O", "O", "Zr", "Zr", "Zr", "Zr", "Zr", "Zr", "O", "O", "O", "O", "O", "O", "O", "O", "O", "O", "O", "O", "Mo", "Mo", "Mo", "Mo", "Mo", "Mo", "Mo", "Mo", "Mo", "Mo", "Mo", "Mo", "Mo", "Mo", "Mo", "Mo", "Mo", "Mo", "Mo", "Mo", "Mo", "Mo", "Mo", "Mo", "Mo", "Mo", "Mo", "Mo", "Mo", "Mo", "Mo", "Mo", "Mo", "Mo", "Mo", "Mo", "Mo", "Mo", "Mo", "Mo", "Mo", "Mo", "Mo", "Mo", "Mo", "Mo", "Mo", "Mo", "Mo", "Mo", "Mo", "Mo", "Mo", "Mo", "Mo", "Mo", "Mo", "Mo", "Mo", "Mo"], "positions_angstrom": [[-8.388, -8.39, 5.616], [-8.388, -4.197, 5.616], [-4.195, -8.39, 5.616], [-4.195, -4.197, 5.616], [-4.195, -0.003, 5.616], [-0.001, -0.003, 5.616], [-6.288, -6.286, 5.5], [-6.288, -2.093, 5.5], [-10.482, -6.286, 5.5], [-2.095, -2.093, 5.5], [-6.288, -10.48, 5.5], [-10.482, -10.48, 5.5], [-6.29, -6.29, 7.541], [-6.29, -2.097, 7.541], [-2.097, -6.29, 7.541], [-2.097, -2.097, 7.541], [-6.29, -10.483, 7.541], [-10.483, -10.483, 7.541], [-8.387, -6.29, 7.541], [-8.387, -2.097, 7.541], [-4.193, -6.29, 7.541], [-4.193, -2.097, 7.541], [-8.387, -10.483, 7.541], [-4.193, -10.483, 7.541], [-6.29, -8.387, 7.541], [-6.29, -4.193, 7.541], [-10.483, -8.387, 7.541], [-2.097, -4.193, 7.541], [-2.097, 0.0, 7.541], [-6.29, 0.0, 7.541], [-8.43, -8.361, 9.699], [-8.339, -4.287, 9.661], [-4.16, -8.371, 9.669], [-4.271, -4.204, 9.637], [-4.249, 0.005, 9.684], [0.003, -0.005, 9.72], [-6.296, -6.292, 9.68], [-6.063, -2.073, 9.744], [-2.085, -6.443, 9.678], [-2.248, -1.764, 9.708], [-6.261, -10.615, 9.74], [-10.488, -10.431, 9.689], [-6.264, -6.366, 11.765], [-6.357, -2.085, 11.851], [-10.464, -6.205, 11.779], [-2.019, -2.217, 11.68], [-6.324, -10.487, 11.794], [-10.504, -10.39, 11.766], [-8.337, -6.033, 11.848], [-8.349, -2.303, 11.369], [-4.205, -6.731, 11.808], [-4.062, -1.775, 12.208], [-8.437, -10.798, 11.866], [-4.186, -10.005, 11.844], [-6.679, -8.475, 11.825], [-5.905, -4.229, 11.866], [-10.123, -8.277, 11.86], [-2.21, -4.164, 11.216], [-1.692, 0.017, 12.371], [-6.691, 0.074, 11.862], [-8.258, -13.06, 14.097], [-10.625, -14.659, 14.522], [-12.896, -16.258, 14.207], [-6.824, -8.563, 14.07], [-8.906, -10.518, 14.088], [-11.237, -12.212, 14.068], [-13.564, -13.799, 14.26], [-7.654, -15.485, 14.202], [-9.866, -17.088, 14.027], [-7.967, -6.204, 14.053], [-10.026, -8.153, 14.057], [-12.277, -9.708, 14.017], [-5.946, -11.34, 14.352], [-10.926, -5.344, 14.39], [-4.546, -6.989, 14.02], [-6.794, -13.394, 16.347], [-8.98, -15.068, 16.416], [-11.299, -16.8, 16.361], [-5.353, -9.139, 16.308], [-7.577, -10.852, 16.337], [-9.805, -12.49, 16.333], [-12.115, -14.199, 16.457], [-14.309, -15.888, 16.374], [-4.019, -5.015, 16.387], [-6.217, -6.664, 16.318], [-8.442, -8.352, 16.307], [-10.672, -10.04, 16.323], [-12.876, -11.679, 16.385], [-9.309, -5.87, 16.358], [-11.537, -7.568, 16.311], [-8.31, -12.963, 18.577], [-10.546, -14.64, 18.577], [-12.783, -16.317, 18.577], [-6.912, -8.769, 18.577], [-9.149, -10.447, 18.577], [-11.385, -12.124, 18.577], [-13.622, -13.801, 18.577], [-7.472, -15.479, 18.577], [-9.708, -17.156, 18.577], [-7.751, -6.253, 18.577], [-9.987, -7.931, 18.577], [-12.224, -9.608, 18.577], [-6.074, -11.285, 18.577], [-10.826, -5.415, 18.577], [-4.676, -7.092, 18.577], [-6.773, -13.382, 20.8], [-9.009, -15.059, 20.8], [-11.245, -16.737, 20.8], [-5.375, -9.189, 20.8], [-7.611, -10.866, 20.8], [-9.848, -12.543, 20.8], [-12.084, -14.221, 20.8], [-14.32, -15.898, 20.8], [-3.977, -4.995, 20.8], [-6.214, -6.673, 20.8], [-8.45, -8.35, 20.8], [-10.686, -10.027, 20.8], [-12.923, -11.705, 20.8], [-9.289, -5.834, 20.8], [-11.525, -7.511, 20.8]]}, "notes_on_the_results": {"warnings": ["The ceramic's top, from which the height is taken, is at its highest O, and 0.65 Å above the bare face's. Of the atoms in its outer 1 Å, 9 of 12 O have risen by 0.11 to 0.65 Å, 3 of 6 Zr have risen by 0.10 to 0.17 Å and 2 of 12 O have sunk by 0.34 to 0.49 Å. The rest have kept their heights within 0.1 Å."]}, "run_times": ["search of a film's placings with PET-MAD (120 atoms): 130 s on 16 vCPUs (AMD EPYC).", "r²SCAN+rVV10 relaxation of a slab, 5 runs (60 to 120 atoms): 45 to 393 s each on 16 vCPUs (AMD EPYC).", "r²SCAN+rVV10 levels of a slab (120 atoms): 68 s on 16 vCPUs (AMD EPYC)."]}